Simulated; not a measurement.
{"formula": "CoIrCuSi", "space_group": "F-43m", "property": "altermagnetism and spin splitting", "method": {"name": "r²SCAN", "program": "dft", "known_error": "Its classing of a given order agreed with a second analysis for all 137 antiferromagnets in our tests, so it is as sure as the calculated order and structure."}, "notes": ["In the calculated order, spins are opposed in half of the Co–Co pairs at 4.07 Å and in all at 5.76 Å. The real crystal's pattern can be another.", "The values leave out spin–orbit coupling.", "The remaining notes are on the crystal's structure and ground state.", "r²SCAN puts the magnetic metals Cr, Fe and Co too low in energy beside many of their compounds, so one that has been made can seem unstable, most of all where that element is among its competing phases.", "r²SCAN can give a metal moments that are too large, or that the real one lacks, and can choose the wrong order."], "structure": {"cell": {"a": 5.76}, "sites": [["Co", "4a", 0, 0, 0], ["Ir", "4b", 0.5, 0.5, 0.5], ["Cu", "4c", 0.25, 0.25, 0.25], ["Si", "4d", 0.75, 0.75, 0.75]], "relaxed_in": "r²SCAN", "starting_structure": "a calculated one from the Open Quantum Materials Database"}, "values": {"is_altermagnet": false, "largest_spin_moment_within_a_sphere_μB": 1.32}, "ground_state": {"method": "r²SCAN", "program": "dft", "energy_above_hull_meV_per_atom": 89, "magnetic_order": "antiferromagnetic"}, "notes_on_the_results": {"notes": ["It isn't an altermagnet, since a translation takes one spin's atoms to the other's, which makes the two spins' bands the same at every k-point. None of the orders that were searched is one."]}}